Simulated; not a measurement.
{"formula": "YCuZnGe2", "space_group": "I-4m2", "property": "orbital make-up of the electronic states", "method": {"name": "r²SCAN, with Löwdin's projections of the states", "program": "our DFT code", "known_error": "In our tests on 61 crystals, our DFT code and VASP agreed within 0.05 eV on a centre and 1 point on a share nine times in ten, but another choice of orbitals often changes a share by 10 to 60% of itself, and typically moves a centre by 0.1 eV, or by 0.3 for an early metal's d and 0.7 for a metal's p."}, "notes": ["Our DFT code projects the states on free atoms' orbitals, made orthogonal by Löwdin's method, and our own script averages over energy, so counts and shares are approximate.", "A shell's centre is the mean energy of the middle 80% of its filled states, over all its element's atoms, and its marks are the means around their 10% and 90% points. Its count includes its share of the bonds, so a formally empty shell has one too.", "In our tests against measurement (in arXiv:1505.05245 and arXiv:2007.11150), r²SCAN put the d states of Zn and Cd 1.6 to 3.2 eV too high.", "Energies are from the Fermi level, and states are counted down to −12 eV, or −17 for Y 4d, Zn 3d, Ge 4s and Ge 4p. A shell may have gaps between its marks, so its centre is a mean and needn't be a level. Weight in a distant band can pull a mark far out, and the centre too.", "Densities of states are of both spins, and are converged to about 5%, except beside narrow peaks and in dips. Those at the Fermi level are averaged over about 0.1 eV, so beside a steep edge they take in its tail.", "The rest of the states lies in shells that aren't named, such as most elements' outer s, or in no orbital, as between the atoms. Most metals' empty p shells aren't projected on, so their neighbours' counts and shares take in part of that weight.", "The d shell of Y is wide enough to take in part of the neighbours' states, so its weight in the filled states and at the Fermi level can be too high."], "values": {"filled_shells": {"Y 4d": {"electrons_per_atom": 2.3, "centre_eV": -3.14, "lower_mark_eV": -9.0, "upper_mark_eV": -0.4}, "Cu 3d": {"electrons_per_atom": 9.7, "centre_eV": -3.89, "lower_mark_eV": -4.7, "upper_mark_eV": -2.7}, "Zn 3d": {"electrons_per_atom": 9.9, "centre_eV": -8.39, "lower_mark_eV": -8.7, "upper_mark_eV": -8.0}, "Ge 4s": {"electrons_per_atom": 1.4, "centre_eV": -9.75, "lower_mark_eV": -11.8, "upper_mark_eV": -3.8}, "Ge 4p": {"electrons_per_atom": 3.4, "centre_eV": -4.0, "lower_mark_eV": -7.7, "upper_mark_eV": -1.4}}, "states_at_the_fermi_level_per_eV_per_atom": 0.48, "mean_states_per_eV_per_atom_in_ranges_from_the_fermi_level": {"−1.5 to 0 eV": 0.23, "−0.3 to 0 eV": 0.31, "0 to 0.3 eV": 0.43, "0 to 1.5 eV": 0.32}, "shares_at_the_fermi_level_percent": {"Y 4d": 41, "Ge 4p": 26, "Ge 4s": 11, "Cu 3d": 6, "Zn 3d": 1, "the rest": 14}, "states_at_the_fermi_level_per_eV_per_atom_of_its_element": {"Y 4d": 1.0, "Cu 3d": 0.15, "Zn 3d": 0.019, "Ge 4s": 0.14, "Ge 4p": 0.31}}, "structure": {"cell": {"a": 4.059, "c": 10.62}, "sites": [["Y", "2a", 0, 0, 0], ["Cu", "2c", 0, 0.5, 0.25], ["Zn", "2d", 0, 0.5, 0.75], ["Ge", "4e", 0, 0, 0.3839]], "relaxed_in": "r²SCAN", "starting_structure": "a calculated one from the Alexandria database"}, "ground_state": {"method": "r²SCAN", "program": "our DFT code", "energy_above_hull_meV_per_atom": 68, "magnetic_order": "none"}, "notes_on_the_results": {"notes": ["Within 1.5 eV of the Fermi level the density of states, per eV and atom and averaged over about 0.1 eV, is highest (0.48) at the Fermi level. It stays above half of that from −0.18 to +0.68 eV. Within 1.5 eV of the Fermi level it is lowest (0.17) at −0.50 eV."]}, "run_times": {"this_property": ["Our DFT code, r²SCAN single point with density of states (5 atoms, 9×9×9 k-mesh, 17×17×17 k-mesh for the density of states): 28 s on 4 vCPUs (AMD EPYC)."]}}